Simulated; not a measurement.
{"step": "Ru(tmm)* + O* → Ru(CH2C(CH)CH2)* + OH*", "abbreviations": {"tmm": "trimethylenemethane, C4H6"}, "face": "Ru(0001)", "about": "Part of a network of reactions for the thermal atomic layer deposition of Ru on itself. The slab was cut from the crystal at rev-vdW-DF2's lattice (a = 2.711, c = 4.276 Å), and is 6.4 Å thick, with its lowest 50% of atoms held. In rev-vdW-DF2's tests of this slab with Cl, CO and an adatom, a finer k-mesh than the energies' moved an energy of adsorption by up to 0.01 eV (0.5%), a wider cell (where the site was the same) by 0.01 eV (0.6%), and more held layers by 0.07 eV (3.3%), where the percentages are of those energies' mean size.", "method": "Plane-wave PAW DFT in our DFT code. rev-vdW-DF2 made the structures and vibrations, from starts that learned potentials proposed, and r²SCAN+rVV10, optB88-vdW and RPBE are single points on those structures. optB88-vdW is close kin to rev-vdW-DF2, so their agreement shows little, and RPBE has no dispersion, so it binds large fragments too weakly. A star marks what is adsorbed. Each fragment is alone in its cell on a clean face, where a film that grows is crowded and rough. Energies are electronic, with no zero-point energy unless they say so. The slab is Ru64, with its lowest 32 atoms held, in a cell of 1.02 nm² by 25 Å, with a dipole correction. Its k-mesh is 2×2 shifted for structures and 3×3 shifted for energies, which are extrapolated from a Gaussian smearing of 0.2 eV. Each energy had a search for lower electronic states. rev-vdW-DF2's also tested for a magnet, and the other methods have spin only where it found one. Wavenumbers are with the slab held still, so by the reduced mass the stretch of a bond to one of its atoms is too low, by up to about half where that atom is much the lighter. Reactants and products are each at their lowest found, and apart, from runs that aren't among those timed here. Atoms count as bonded within 1.22 times the sum of their covalent radii plus 0.1 Å, and hollows of different stacking aren't told apart.", "search": "The learned potential PET-MAD began 18 scans and 40 guesses with the bonds half made, and refined the lowest, which it also tried at 24 other places. Another learned potential climbed from 32 copies of the lowest tops. DFT tried 3 of the lowest paths, and a lower one may exist. Moves between sites and conformers are taken to be faster than the step. One calculator jumped between all these structures, which is the likely cause of any warning on its trajectory's energy.", "known_errors": ["Against 15 barriers of small molecules on Ru, Rh, Ir and NiAl, derived from measurements (three are those of functionals that match molecular beams, one of them RPBE), the mean absolute error was 0.41 eV (46% of the mean size) in rev-vdW-DF2, 0.50 (55%) in r²SCAN+rVV10, 0.35 (39%) in optB88-vdW and 0.16 (18%) in RPBE. On average rev-vdW-DF2 put the 7 from the gas 0.56 eV (77%) too low, the 5 splittings on the surface 0.29 eV (31%) too low and the 3 recombinations 0.28 eV (22%) too high. In rev-vdW-DF2, 29 differences between them of over 0.2 eV (0.87 on average) were 58% off, and 86% had the right sign. So rev-vdW-DF2 missed our pass mark (0.2 eV and 25%, with differences under 50% off and 85% right in sign). RPBE met it. Trends between faces are barely tested. No measured case had a halogen, a precursor or a large ligand, or was on Mo or a silicide.", "In all 26 whole reactions that were checked against tabulated enthalpies (of metal halides, carbonyls and RuO₄), all four methods put the way from the gaseous precursor to the film too far uphill, by a mean 1.6 to 1.9 eV a molecule (47% to 57% of the mean size). Their spread doesn't show this error, and how it's shared among the steps is unknown.", "A random 162 steps were searched again on PET-MAD alone, about three times as hard and from another seed. In rev-vdW-DF2 its top was over 0.1 eV lower (about 14% of a typical barrier) in 24, and that much higher in 11. Only 10 of the lower ones were converged saddles that lead to the products, and those were at most 0.5 eV lower.", "As a test of the program alone, VASP made r²SCAN+rVV10 single points on the same structures for 1099 steps of smaller fragments without spin. Its barriers differed from our DFT code's by a mean 0.004 eV (0.6% of their mean size), and by at most 0.03."], "outcome": "The top is a saddle that was converged on DFT's forces, with a negative curvature along its mode. DFT relaxations from its two sides gave the structures before and after it. Those could stop at 0.05 eV/Å, so either may be a shelf and no true minimum.", "top_above_the_reactants_eV": {"rev-vdW-DF2": 1.52, "r²SCAN+rVV10": 1.66, "optB88-vdW": 1.48, "RPBE": 1.44, "range": "0.22 eV, 14% of their mean size (0.18 eV without RPBE)"}, "reaction_energy_eV": {"rev-vdW-DF2": 0.33, "r²SCAN+rVV10": 0.41, "optB88-vdW": 0.26, "RPBE": 0.27, "range": "0.15 eV, 47% of their mean size (0.15 eV without RPBE)", "signs": "agree"}, "rates": {"about": "By transition-state theory, at kT/h over the highest in free energy of the top and the two sides, with no tunnelling, diffusion or count of equivalent paths. Where two fragments meet, a constant is per site, and is to be multiplied by both coverages. The adsorbate's atoms vibrate harmonically on a rigid slab, with imaginary modes and those under 50 cm⁻¹ raised to that, which understates the entropy of what is loosely bound.", "°C": [200, 300, 400], "forward": {"rev-vdW-DF2_zero_point_change_to_the_top_eV": -0.08, "rev-vdW-DF2_prefactor_over_the_top_at_300_°C_per_s": "7.3e+12", "log10_rate_constant_per_s": {"rev-vdW-DF2": [-2.5, 0.2, 2.1], "r²SCAN+rVV10": [-4.1, -1.1, 1.0], "optB88-vdW": [-2.1, 0.5, 2.4], "RPBE": [-1.7, 0.9, 2.7], "range": [2.4, 2.0, 1.7], "range_without_RPBE": [2.0, 1.6, 1.4]}}, "backward": {"rev-vdW-DF2_zero_point_change_to_the_top_eV": -0.13, "rev-vdW-DF2_prefactor_over_the_top_at_300_°C_per_s": "4.4e+12", "log10_rate_constant_per_s": {"rev-vdW-DF2": [1.4, 3.4, 4.8], "r²SCAN+rVV10": [0.7, 2.8, 4.2], "optB88-vdW": [1.0, 3.0, 4.5], "RPBE": [1.5, 3.5, 4.8], "range": [0.8, 0.7, 0.6], "range_without_RPBE": [0.7, 0.6, 0.6]}}}, "in_rev-vdW-DF2": {"apart": {"Ru(tmm)*": "Ru to 4 Ru; C to 1 Ru; C to 3 Ru; C to 2 Ru", "O*": "O to 3 Ru", "Ru(CH2C(CH)CH2)*": "Ru to 3 Ru; C to 1 Ru (×3)", "OH*": "O to 3 Ru"}, "along_the_path": {"before": {"eV_against_the_top_on_the_structures_mesh": -1.02, "parting_C9–H11_Å": 1.12, "forming_H11–O12_Å": 2.33, "bonded": "Ru to 4 Ru; C to 1 Ru; C to 2 Ru; O to 3 Ru"}, "top": {"eV_against_the_top_on_the_structures_mesh": 0.0, "parting_C9–H11_Å": 1.52, "forming_H11–O12_Å": 1.27, "bonded": "Ru to 3 Ru; C to 1 Ru; C to 2 Ru; H to 1 Ru; O to 3 Ru"}, "after": {"eV_against_the_top_on_the_structures_mesh": -0.77, "parting_C9–H11_Å": 3.07, "forming_H11–O12_Å": 0.98, "bonded": "Ru to 4 Ru; C to 1 Ru (×2); C to 3 Ru; O to 3 Ru"}}, "at_the_top": {"bonds_to_the_slab_Å": {"Ru1–Ru(s)": [2.34, 2.36, 2.67], "C6–Ru(s)": [2.17], "C9–Ru(s)": [2.12, 2.25], "H11–Ru(s)": [1.89], "O12–Ru(s)": [2.09, 2.1, 2.16]}, "own_bonds_Å": {"Ru1–C2": 2.1, "C2–C5": 1.45, "C5–C6": 1.47, "C5–C9": 1.45}, "bader_charge_e": -1.1, "bader_charges_e": {"Ru1": 0.14, "C2": -0.2, "C5": -0.04, "C6": -0.17, "C9": -0.41, "O12": -0.94}, "work_function_eV": {"clean": 5.3, "with_it": 4.46}, "d_band_centre_of_the_bonded_atoms_when_clean_eV": -1.46, "largest_move_of_a_slab_atom_Å": 0.2, "wavenumbers_cm-1": "1550i 83 97 155 179 198 236 306 328 332 349 428 439 486 550 605 648 652 772 834 870 955 979 1019 1046 1126 1255 1277 1390 1410 1432 2924 2941 2959 3024 3029", "structure_Å": "Ru1 0.00 0.00 1.79; C2 0.38 1.45 3.25; H3 0.94 0.87 4.00; H4 -0.57 1.86 3.62; C5 1.17 2.33 2.42; C6 2.61 2.07 2.18; H7 2.97 1.16 2.66; H8 3.23 2.93 2.47; C9 0.57 3.51 1.85; H10 -0.29 3.93 2.40; H11 1.73 4.50 1.86; O12 2.71 5.17 1.42; Ru(s) -1.55 -0.40 0.06; Ru(s) 1.48 -0.40 0.02; Ru(s) 0.00 2.12 0.17; Ru(s) 2.73 2.00 0.02; Ru(s) 1.27 4.35 0.03; Ru(s) 4.09 4.38 0.04; Ru(s) 2.68 6.76 0.06"}}, "run_times": ["a search for a fragment's poses with the learned potential PET-MAD (75 atoms): 240 s on 16 vCPUs (AMD EPYC).", "a search for a step's saddles with the learned potential PET-MAD (76 atoms): 818 s on 16 vCPUs (AMD EPYC).", "rev-vdW-DF2 search for a saddle and its ends in our DFT code, with the learned potential PET-MAD choosing the steps, 2 runs (76 atoms): 388 to 486 s each on 16 vCPUs (AMD EPYC).", "rev-vdW-DF2 relaxation of a slab in our DFT code (64 atoms): 29 s on 16 vCPUs (AMD EPYC).", "rev-vdW-DF2 single point on a slab in our DFT code, with a search for lower electronic states, 3 runs (64 to 76 atoms): 18 to 319 s each on 16 vCPUs (AMD EPYC).", "r²SCAN+rVV10 single point on a slab in our DFT code, with a search for lower electronic states, 2 runs (64 to 76 atoms): 115 to 136 s each on 16 vCPUs (AMD EPYC).", "optB88-vdW single point on a slab in our DFT code, with a search for lower electronic states, 2 runs (64 to 76 atoms): 35 to 51 s each on 16 vCPUs (AMD EPYC).", "RPBE single point on a slab in our DFT code, with a search for lower electronic states, 2 runs (64 to 76 atoms): 31 to 52 s each on 16 vCPUs (AMD EPYC).", "searches for saddles and their ends with a learned potential, and not DFT (76 atoms): 16 s on one shared H100.", "rev-vdW-DF2 force constants of an adsorbate by finite differences in our DFT code, 2 runs (76 atoms): 418 to 489 s each on 16 vCPUs (AMD EPYC)."]}